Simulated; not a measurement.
{"material": "amorphous Ga₁O₁.₂₉N₀.₁₄ on GaAs", "family": "amorphous insulators on silicon, germanium and other cubic channels", "design": {"channel": "GaAs", "host": "Ga", "guest": null, "share": 0.2, "nitrogen": 0.1}, "what": "one periodic stack of amorphous Ga₁O₁.₂₉N₀.₁₄ and GaAs(001), with two interfaces", "formula": "Ga113As40N11O93", "method": "A stack is periodic, with two abrupt interfaces on GaAs(001), and has no native oxide, interlayer, hydrogen or fixed charge. Both of the channel's faces end in Ga. The insulator has just enough extra anions to take the electrons of the faces' cut bonds. The insulator was melted and quenched between the faces by the learned potential PET-MAD, with every mass set to 25 u, under restraints that keep the channel whole, its back bonds free of anions, the anions apart and the film unpolarised. Then r²SCAN relaxed it for up to about eight steps at one k-point, with the channel's inner planes held, and lined up the two sides by the potentials at their atoms. The insulator's edges are medians over 6 cells of the glass alone, which PET-MAD quenched and r²SCAN relaxed. They are from PBE0 with 1/ε∞ of exact exchange, in one snapshot of PET-MAD's zero-point and 300 K vibrations. The channel's edges are HSE06's at r²SCAN's lattice, with the valence edge raised as spin–orbit coupling raises r²SCAN's. The code is our DFT code, but for the channel's lattice and spin–orbit shift and the glass's ε∞, which are VASP's.", "check_against_measurements": {"summary": "This method failed its check, against internal photoemission from one group on 12 channels and photoemission from seven groups on silicon. Between channels, a change in the insulator's conduction edge over the channel's valence edge was 0.68 eV off (root mean square), where 0.5 was allowed and predicting no change gives 0.70. A change of insulator was 0.69 eV off for electrons, against 0.64, and 0.87 for holes, against 0.92. Without silica, both were about twice as far off as predicting no change. Against internal photoemission, the conduction edges of insulators other than silica lay 0.5 eV too low on silicon, on average, and 0.5 eV too high on germanium. Barriers for holes were 0.7 eV too high on average, and Al₂O₃'s and HfO₂'s on silicon 0.9 to 2.3 eV too high. Nine of the alloy channels weren't compared, SiGe among them. The channel's gap, which the barrier for electrons subtracts, is unchecked, as are the density, the permittivity and the bonds.", "properties": {}}, "caveats": ["The potential feels no long-range field, and it sets where the ions near the interface end up, and so the interface's dipole. Melting eight pairs again in r²SCAN moved their mean barriers by up to 0.7 eV, and the standard errors leave that out.", "A stack has a gap if r²SCAN gives it over 0.3 eV at its one k-point. The others are averaged in, and the mean is unsound if they are the majority.", "By our own rule, a cell is partly crystallised if its cations' strongest Bragg peak is over half a perfect crystal's. Glassy ones have 0.15 to 0.4 of it, and some lie between.", "The hybrid's gaps of these glasses can miss those of real films by about 2 eV either way. Silica's is 9.9 eV against a measured 8.9 (Afanas'ev and Stesmans, 2000)."], "this_stack": {"electron_barrier_ev": -0.298, "hole_barrier_ev": 3.355, "r2scan_gap_at_one_k_point_ev": 0.75}, "mean_of_all_stacks": {"electron_barrier_ev": -0.287, "hole_barrier_ev": 3.343, "percent_with_a_gap": 100.0}, "partly_crystallised": false, "strongest_bragg_peak_of_the_cations": 0.185, "mean_atom_of_the_channel_faces": {"bonds_to_insulator_anions": 2.125, "bonds_to_insulator_cations": 0.125, "bonds_along_the_face": 0.0, "share_with_under_four_bonds": 0.0}, "largest_force_left_ev_angstrom": 1.059, "quench_ps": 13.8, "structure_from_learned_potential": {"lattice_angstrom": [[11.336, 0.0, 0.0], [0.0, 11.336, 0.0], [0.0, 0.0, 33.808]], "sites_fractional": [["Ga", 0.9605, 0.9543, 0.4243], ["Ga", 0.2351, 0.2535, 0.4305], ["Ga", 0.0259, 0.5382, 0.4179], ["Ga", 0.2505, 0.7358, 0.4206], ["Ga", 0.4902, 0.0432, 0.4351], ["Ga", 0.7443, 0.2156, 0.4193], ["Ga", 0.5345, 0.5343, 0.4206], ["Ga", 0.7287, 0.7543, 0.409], ["As", 0.1347, 0.3858, 0.3804], ["As", 0.3622, 0.1285, 0.3827], ["As", 0.1243, 0.8731, 0.3814], ["As", 0.3892, 0.633, 0.3763], ["As", 0.6308, 0.3724, 0.3826], ["As", 0.8839, 0.1126, 0.3783], ["As", 0.6042, 0.8895, 0.3743], ["As", 0.8775, 0.633, 0.376], ["Ga", 0.0058, 0.2549, 0.3379], ["Ga", 0.2511, 0.9993, 0.3377], ["Ga", 0.0045, 0.7541, 0.3348], ["Ga", 0.2562, 0.5044, 0.3361], ["Ga", 0.4957, 0.2488, 0.3389], ["Ga", 0.7476, 0.9956, 0.3353], ["Ga", 0.5025, 0.757, 0.3327], ["Ga", 0.7522, 0.4967, 0.3368], ["As", 0.125, 0.125, 0.2934], ["As", 0.375, 0.375, 0.2934], ["As", 0.125, 0.625, 0.2934], ["As", 0.375, 0.875, 0.2934], ["As", 0.625, 0.125, 0.2934], ["As", 0.875, 0.375, 0.2934], ["As", 0.625, 0.625, 0.2934], ["As", 0.875, 0.875, 0.2934], ["Ga", 0.0, 0.0, 0.2515], ["Ga", 0.25, 0.25, 0.2515], ["Ga", 0.0, 0.5, 0.2515], ["Ga", 0.25, 0.75, 0.2515], ["Ga", 0.5, 0.0, 0.2515], ["Ga", 0.75, 0.25, 0.2515], ["Ga", 0.5, 0.5, 0.2515], ["Ga", 0.75, 0.75, 0.2515], ["As", 0.125, 0.375, 0.2096], ["As", 0.375, 0.125, 0.2096], ["As", 0.125, 0.875, 0.2096], ["As", 0.375, 0.625, 0.2096], ["As", 0.625, 0.375, 0.2096], ["As", 0.875, 0.125, 0.2096], ["As", 0.625, 0.875, 0.2096], ["As", 0.875, 0.625, 0.2096], ["Ga", 0.0, 0.25, 0.1677], ["Ga", 0.25, 0.0, 0.1677], ["Ga", 0.0, 0.75, 0.1677], ["Ga", 0.25, 0.5, 0.1677], ["Ga", 0.5, 0.25, 0.1677], ["Ga", 0.75, 0.0, 0.1677], ["Ga", 0.5, 0.75, 0.1677], ["Ga", 0.75, 0.5, 0.1677], ["As", 0.125, 0.125, 0.1257], ["As", 0.375, 0.375, 0.1257], ["As", 0.125, 0.625, 0.1257], ["As", 0.375, 0.875, 0.1257], ["As", 0.625, 0.125, 0.1257], ["As", 0.875, 0.375, 0.1257], ["As", 0.625, 0.625, 0.1257], ["As", 0.875, 0.875, 0.1257], ["Ga", 0.9986, 0.0029, 0.0844], ["Ga", 0.257, 0.2475, 0.0837], ["Ga", 0.9998, 0.4962, 0.086], ["Ga", 0.2537, 0.7483, 0.0847], ["Ga", 0.5089, 0.9999, 0.0804], ["Ga", 0.7492, 0.2479, 0.0789], ["Ga", 0.5007, 0.4958, 0.0811], ["Ga", 0.7403, 0.759, 0.0831], ["As", 0.1263, 0.3696, 0.0439], ["As", 0.3832, 0.1277, 0.0383], ["As", 0.1283, 0.8781, 0.0469], ["As", 0.3785, 0.6316, 0.0401], ["As", 0.6194, 0.3697, 0.0345], ["As", 0.8886, 0.1176, 0.0346], ["As", 0.6336, 0.8863, 0.0335], ["As", 0.8698, 0.6237, 0.0498], ["Ga", 0.0487, 0.218, 0.9977], ["Ga", 0.2605, 0.9854, 0.0032], ["Ga", 0.9939, 0.7506, 0.0115], ["Ga", 0.2169, 0.5291, 0.008], ["Ga", 0.4988, 0.239, 0.9861], ["Ga", 0.8243, 0.9616, 0.9863], ["Ga", 0.4871, 0.7694, 0.9945], ["Ga", 0.7359, 0.5287, 0.004], ["Ga", 0.4167, 0.8804, 0.4953], ["N", 0.8637, 0.0575, 0.8325], ["Ga", 0.0548, 0.4472, 0.6271], ["O", 0.0523, 0.271, 0.8295], ["Ga", 0.6562, 0.7182, 0.7696], ["O", 0.3269, 0.449, 0.6878], ["O", 0.6539, 0.6375, 0.4442], ["O", 0.2204, 0.4981, 0.9529], ["Ga", 0.0185, 0.7891, 0.5794], ["O", 0.1771, 0.951, 0.7354], ["O", 0.844, 0.5682, 0.8415], ["O", 0.1652, 0.1054, 0.9767], ["O", 0.7627, 0.2639, 0.9629], ["O", 0.2981, 0.7704, 0.4774], ["O", 0.81, 0.9214, 0.6574], ["O", 0.9171, 0.6923, 0.6098], ["O", 0.6376, 0.5359, 0.8964], ["O", 0.5464, 0.8903, 0.4604], ["O", 0.8243, 0.5109, 0.9602], ["O", 0.7853, 0.2632, 0.7969], ["Ga", 0.4298, 0.727, 0.8214], ["Ga", 0.4949, 0.2122, 0.8965], ["Ga", 0.979, 0.3186, 0.4744], ["O", 0.2922, 0.1962, 0.7863], ["Ga", 0.1816, 0.1104, 0.9225], ["O", 0.5343, 0.3205, 0.6815], ["O", 0.2892, 0.6414, 0.8162], ["Ga", 0.2121, 0.9484, 0.6019], ["O", 0.196, 0.6495, 0.7283], ["O", 0.1594, 0.3759, 0.5953], ["O", 0.7405, 0.7771, 0.8156], ["O", 0.1369, 0.636, 0.4447], ["Ga", 0.3563, 0.8302, 0.9191], ["Ga", 0.7584, 0.9591, 0.7093], ["O", 0.5509, 0.1321, 0.9458], ["O", 0.1986, 0.0991, 0.587], ["O", 0.5684, 0.8365, 0.6656], ["O", 0.9412, 0.4782, 0.4604], ["O", 0.6732, 0.7009, 0.5996], ["Ga", 0.3011, 0.0653, 0.7428], ["Ga", 0.7959, 0.0084, 0.5656], ["Ga", 0.6828, 0.2485, 0.6862], ["O", 0.6257, 0.6393, 0.9861], ["Ga", 0.4186, 0.2101, 0.5056], ["Ga", 0.1726, 0.8031, 0.7075], ["Ga", 0.1666, 0.6774, 0.4988], ["N", 0.7811, 0.5462, 0.5335], ["O", 0.8248, 0.2551, 0.4676], ["O", 0.7318, 0.5714, 0.771], ["O", 0.6552, 0.9608, 0.5912], ["O", 0.7634, 0.2913, 0.5485], ["Ga", 0.9833, 0.6862, 0.6629], ["Ga", 0.5196, 0.6762, 0.5756], ["N", 0.125, 0.5976, 0.6456], ["Ga", 0.8975, 0.593, 0.789], ["Ga", 0.684, 0.8423, 0.6295], ["Ga", 0.3195, 0.2001, 0.5837], ["Ga", 0.5093, 0.4905, 0.8672], ["O", 0.2772, 0.8024, 0.6645], ["O", 0.1905, 0.7909, 0.5805], ["Ga", 0.0551, 0.288, 0.8851], ["O", 0.0203, 0.8154, 0.6928], ["O", 0.0362, 0.1232, 0.8976], ["Ga", 0.9184, 0.8225, 0.5043], ["O", 0.3692, 0.2663, 0.4582], ["O", 0.3525, 0.8765, 0.9751], ["Ga", 0.7995, 0.5859, 0.5905], ["O", 0.2142, 0.2651, 0.902], ["O", 0.8828, 0.9654, 0.7501], ["O", 0.1908, 0.9426, 0.8313], ["O", 0.8796, 0.5938, 0.6891], ["Ga", 0.1866, 0.5141, 0.6932], ["O", 0.6979, 0.2563, 0.632], ["O", 0.252, 0.9709, 0.9083], ["Ga", 0.962, 0.5249, 0.8753], ["O", 0.8082, 0.0198, 0.9294], ["Ga", 0.7751, 0.9338, 0.7944], ["O", 0.5501, 0.62, 0.8346], ["O", 0.4735, 0.8429, 0.5454], ["O", 0.4197, 0.12, 0.8564], ["Ga", 0.9447, 0.0147, 0.6397], ["Ga", 0.1551, 0.2881, 0.7856], ["O", 0.0951, 0.2273, 0.4566], ["O", 0.9831, 0.8723, 0.8875], ["Ga", 0.0908, 0.232, 0.7015], ["O", 0.3106, 0.2986, 0.5388], ["N", 0.9097, 0.8304, 0.9729], ["Ga", 0.3466, 0.9822, 0.836], ["O", 0.1115, 0.6516, 0.9908], ["O", 0.478, 0.3354, 0.8554], ["N", 0.5432, 0.5893, 0.5279], ["O", 0.6069, 0.4529, 0.5934], ["Ga", 0.1698, 0.591, 0.779], ["O", 0.1877, 0.435, 0.7687], ["O", 0.0532, 0.9164, 0.6178], ["N", 0.6867, 0.1081, 0.7125], ["O", 0.0209, 0.3034, 0.9536], ["Ga", 0.7629, 0.4005, 0.7661], ["O", 0.5427, 0.2671, 0.7775], ["Ga", 0.6267, 0.1454, 0.7598], ["Ga", 0.1839, 0.4008, 0.5433], ["Ga", 0.1454, 0.8699, 0.8761], ["O", 0.1205, 0.4904, 0.8695], ["O", 0.361, 0.513, 0.8885], ["Ga", 0.9172, 0.0207, 0.8845], ["O", 0.7729, 0.3617, 0.7127], ["O", 0.4885, 0.7506, 0.7715], ["O", 0.4134, 0.9738, 0.7102], ["O", 0.4142, 0.8451, 0.8595], ["O", 0.3991, 0.6512, 0.6079], ["N", 0.2193, 0.7327, 0.9013], ["Ga", 0.7252, 0.1556, 0.8362], ["Ga", 0.419, 0.8875, 0.6629], ["O", 0.916, 0.3746, 0.8907], ["O", 0.906, 0.8922, 0.5553], ["O", 0.4148, 0.5064, 0.4541], ["N", 0.6714, 0.8712, 0.7467], ["Ga", 0.9167, 0.4492, 0.706], ["O", 0.8041, 0.8879, 0.434], ["Ga", 0.6983, 0.9402, 0.4739], ["O", 0.2501, 0.5484, 0.5226], ["O", 0.0054, 0.9208, 0.4742], ["Ga", 0.8942, 0.7718, 0.9226], ["O", 0.3991, 0.0424, 0.4834], ["O", 0.9839, 0.6366, 0.9144], ["O", 0.7344, 0.0478, 0.5164], ["Ga", 0.5061, 0.9052, 0.7499], ["O", 0.4914, 0.7488, 0.9376], ["O", 0.3812, 0.9569, 0.615], ["Ga", 0.4287, 0.2328, 0.8138], ["Ga", 0.9395, 0.537, 0.514], ["O", 0.9224, 0.4493, 0.7632], ["Ga", 0.3675, 0.3001, 0.6801], ["Ga", 0.0273, 0.0192, 0.7339], ["Ga", 0.4035, 0.5492, 0.5034], ["O", 0.7436, 0.7399, 0.9029], ["N", 0.0572, 0.3864, 0.6831], ["Ga", 0.7078, 0.2068, 0.5038], ["N", 0.0162, 0.6906, 0.5237], ["O", 0.2601, 0.1894, 0.7031], ["O", 0.4535, 0.1273, 0.5566], ["O", 0.8754, 0.1153, 0.5998], ["O", 0.6462, 0.0487, 0.8034], ["Ga", 0.1327, 0.636, 0.9375], ["O", 0.0072, 0.0943, 0.6825], ["N", 0.0485, 0.1811, 0.7556], ["Ga", 0.5505, 0.3398, 0.6256], ["O", 0.0367, 0.6616, 0.7983], ["O", 0.3999, 0.27, 0.6248], ["O", 0.4288, 0.3115, 0.9391], ["Ga", 0.2987, 0.3938, 0.921], ["O", 0.7522, 0.798, 0.502], ["Ga", 0.6479, 0.4243, 0.5411], ["Ga", 0.7103, 0.6575, 0.8554], ["Ga", 0.9424, 0.1821, 0.8002], ["Ga", 0.2511, 0.6872, 0.6216], ["Ga", 0.2389, 0.6004, 0.8659], ["Ga", 0.8726, 0.3673, 0.9454], ["Ga", 0.4954, 0.9808, 0.5749], ["Ga", 0.6799, 0.6503, 0.5001], ["O", 0.0305, 0.3963, 0.5226], ["Ga", 0.6295, 0.656, 0.9331], ["O", 0.5729, 0.3022, 0.5084], ["O", 0.6603, 0.1986, 0.8823], ["O", 0.8905, 0.4338, 0.6087], ["O", 0.4045, 0.9948, 0.7832], ["Ga", 0.8235, 0.2804, 0.5982], ["O", 0.6424, 0.1107, 0.4492], ["Ga", 0.7102, 0.1482, 0.9328]]}, "structure_after_r2scan": {"lattice_angstrom": [[11.336, 0.0, 0.0], [0.0, 11.336, 0.0], [0.0, 0.0, 33.808]], "sites_fractional": [["Ga", 0.954, 0.9529, 0.4263], ["Ga", 0.2347, 0.2664, 0.4317], ["Ga", 0.0205, 0.5342, 0.4172], ["Ga", 0.2437, 0.7343, 0.42], ["Ga", 0.4965, 0.0426, 0.432], ["Ga", 0.741, 0.2214, 0.4187], ["Ga", 0.5262, 0.5443, 0.4186], ["Ga", 0.7258, 0.7501, 0.4101], ["As", 0.1329, 0.3867, 0.3799], ["As", 0.3614, 0.1349, 0.3837], ["As", 0.1187, 0.8747, 0.3821], ["As", 0.3833, 0.6378, 0.3737], ["As", 0.6256, 0.3765, 0.3833], ["As", 0.8811, 0.1131, 0.3794], ["As", 0.605, 0.8892, 0.3744], ["As", 0.8746, 0.6328, 0.3762], ["Ga", 0.0049, 0.2534, 0.3381], ["Ga", 0.2498, 0.0004, 0.3387], ["Ga", 0.0037, 0.7545, 0.3351], ["Ga", 0.2549, 0.5042, 0.3353], ["Ga", 0.4957, 0.2502, 0.3388], ["Ga", 0.7486, 0.9966, 0.3355], ["Ga", 0.5032, 0.7581, 0.3318], ["Ga", 0.75, 0.4962, 0.3368], ["As", 0.125, 0.125, 0.2934], ["As", 0.375, 0.375, 0.2934], ["As", 0.125, 0.625, 0.2934], ["As", 0.375, 0.875, 0.2934], ["As", 0.625, 0.125, 0.2934], ["As", 0.875, 0.375, 0.2934], ["As", 0.625, 0.625, 0.2934], ["As", 0.875, 0.875, 0.2934], ["Ga", 0.0, 0.0, 0.2515], ["Ga", 0.25, 0.25, 0.2515], ["Ga", 0.0, 0.5, 0.2515], ["Ga", 0.25, 0.75, 0.2515], ["Ga", 0.5, 0.0, 0.2515], ["Ga", 0.75, 0.25, 0.2515], ["Ga", 0.5, 0.5, 0.2515], ["Ga", 0.75, 0.75, 0.2515], ["As", 0.125, 0.375, 0.2096], ["As", 0.375, 0.125, 0.2096], ["As", 0.125, 0.875, 0.2096], ["As", 0.375, 0.625, 0.2096], ["As", 0.625, 0.375, 0.2096], ["As", 0.875, 0.125, 0.2096], ["As", 0.625, 0.875, 0.2096], ["As", 0.875, 0.625, 0.2096], ["Ga", 0.0, 0.25, 0.1677], ["Ga", 0.25, 0.0, 0.1677], ["Ga", 0.0, 0.75, 0.1677], ["Ga", 0.25, 0.5, 0.1677], ["Ga", 0.5, 0.25, 0.1677], ["Ga", 0.75, 0.0, 0.1677], ["Ga", 0.5, 0.75, 0.1677], ["Ga", 0.75, 0.5, 0.1677], ["As", 0.125, 0.125, 0.1257], ["As", 0.375, 0.375, 0.1257], ["As", 0.125, 0.625, 0.1257], ["As", 0.375, 0.875, 0.1257], ["As", 0.625, 0.125, 0.1257], ["As", 0.875, 0.375, 0.1257], ["As", 0.625, 0.625, 0.1257], ["As", 0.875, 0.875, 0.1257], ["Ga", 0.9987, 0.0022, 0.0845], ["Ga", 0.2572, 0.2462, 0.084], ["Ga", 0.0009, 0.4941, 0.0861], ["Ga", 0.2545, 0.7466, 0.085], ["Ga", 0.5093, 0.9989, 0.0805], ["Ga", 0.7497, 0.2456, 0.0791], ["Ga", 0.5022, 0.4935, 0.0812], ["Ga", 0.7414, 0.7571, 0.0831], ["As", 0.1241, 0.3639, 0.0437], ["As", 0.3801, 0.1229, 0.0383], ["As", 0.1264, 0.874, 0.0472], ["As", 0.3771, 0.6274, 0.0401], ["As", 0.6169, 0.3633, 0.0344], ["As", 0.8856, 0.1125, 0.0342], ["As", 0.632, 0.8824, 0.0326], ["As", 0.8682, 0.6181, 0.0495], ["Ga", 0.0471, 0.2108, 0.998], ["Ga", 0.2577, 0.9794, 0.0033], ["Ga", 0.9925, 0.7457, 0.0123], ["Ga", 0.2157, 0.5232, 0.0086], ["Ga", 0.4952, 0.2302, 0.9861], ["Ga", 0.8183, 0.9519, 0.9875], ["Ga", 0.4838, 0.7631, 0.9946], ["Ga", 0.7344, 0.5212, 0.0042], ["Ga", 0.3935, 0.893, 0.4917], ["N", 0.8546, 0.0417, 0.8324], ["Ga", 0.0458, 0.4269, 0.6291], ["O", 0.0435, 0.2592, 0.8283], ["Ga", 0.6426, 0.6988, 0.7709], ["O", 0.3129, 0.4244, 0.6891], ["O", 0.6505, 0.6335, 0.4454], ["O", 0.2152, 0.4883, 0.9533], ["Ga", 0.0132, 0.7698, 0.5785], ["O", 0.1652, 0.932, 0.7359], ["O", 0.8338, 0.5534, 0.8429], ["O", 0.1615, 0.0974, 0.9762], ["O", 0.7529, 0.2508, 0.9622], ["O", 0.2758, 0.783, 0.4748], ["O", 0.7974, 0.8967, 0.657], ["O", 0.9166, 0.6713, 0.6098], ["O", 0.6278, 0.5246, 0.897], ["O", 0.5343, 0.8959, 0.46], ["O", 0.8167, 0.4981, 0.9591], ["O", 0.7754, 0.2473, 0.7978], ["Ga", 0.4176, 0.7095, 0.8224], ["Ga", 0.486, 0.1981, 0.8966], ["Ga", 0.9745, 0.3101, 0.4737], ["O", 0.282, 0.1868, 0.7858], ["Ga", 0.1733, 0.0986, 0.9221], ["O", 0.5192, 0.2923, 0.6825], ["O", 0.2769, 0.6234, 0.8169], ["Ga", 0.207, 0.9221, 0.6025], ["O", 0.1896, 0.635, 0.7296], ["O", 0.1468, 0.3622, 0.5953], ["O", 0.7292, 0.76, 0.816], ["O", 0.1319, 0.6307, 0.4432], ["Ga", 0.3482, 0.8176, 0.92], ["Ga", 0.7438, 0.9351, 0.7086], ["O", 0.5424, 0.1191, 0.9462], ["O", 0.191, 0.072, 0.5872], ["O", 0.5601, 0.813, 0.6662], ["O", 0.9371, 0.4705, 0.4596], ["O", 0.6678, 0.6585, 0.6043], ["Ga", 0.2893, 0.0449, 0.7428], ["Ga", 0.7833, 0.9865, 0.5657], ["Ga", 0.6705, 0.2275, 0.6871], ["O", 0.6238, 0.6323, 0.9869], ["Ga", 0.4073, 0.2088, 0.5043], ["Ga", 0.1639, 0.7852, 0.7078], ["Ga", 0.1648, 0.6673, 0.4972], ["N", 0.7765, 0.5285, 0.5347], ["O", 0.8195, 0.2508, 0.4684], ["O", 0.7193, 0.5523, 0.772], ["O", 0.644, 0.9288, 0.5899], ["O", 0.7469, 0.2704, 0.5492], ["Ga", 0.9765, 0.6656, 0.6636], ["Ga", 0.5214, 0.5861, 0.5854], ["N", 0.1168, 0.5736, 0.6493], ["Ga", 0.8849, 0.5724, 0.7903], ["Ga", 0.6715, 0.8114, 0.6286], ["Ga", 0.3107, 0.1738, 0.5834], ["Ga", 0.5008, 0.476, 0.8677], ["O", 0.268, 0.7827, 0.6647], ["O", 0.184, 0.7637, 0.5831], ["Ga", 0.0491, 0.2775, 0.8841], ["O", 0.0116, 0.797, 0.6926], ["O", 0.0292, 0.1119, 0.8962], ["Ga", 0.9112, 0.8088, 0.5043], ["O", 0.3488, 0.3139, 0.4663], ["O", 0.3477, 0.8695, 0.9747], ["Ga", 0.8043, 0.5642, 0.5906], ["O", 0.2072, 0.2532, 0.9015], ["O", 0.87, 0.943, 0.7498], ["O", 0.184, 0.9237, 0.8306], ["O", 0.8698, 0.5736, 0.6887], ["Ga", 0.1739, 0.4888, 0.6983], ["O", 0.6865, 0.2403, 0.6327], ["O", 0.2431, 0.9588, 0.9073], ["Ga", 0.9515, 0.5117, 0.8773], ["O", 0.8014, 0.0075, 0.929], ["Ga", 0.7646, 0.9156, 0.7945], ["O", 0.5404, 0.6049, 0.8348], ["O", 0.442, 0.8494, 0.5396], ["O", 0.4095, 0.1062, 0.8563], ["Ga", 0.9331, 0.9893, 0.6395], ["Ga", 0.1431, 0.2738, 0.7836], ["O", 0.0929, 0.2235, 0.4549], ["O", 0.9753, 0.8591, 0.8873], ["Ga", 0.0749, 0.2083, 0.7014], ["O", 0.2991, 0.2803, 0.5414], ["N", 0.9081, 0.8241, 0.9731], ["Ga", 0.338, 0.967, 0.8367], ["O", 0.1113, 0.6461, 0.9918], ["O", 0.4719, 0.3211, 0.8549], ["N", 0.5362, 0.5487, 0.5289], ["O", 0.5771, 0.4256, 0.5935], ["Ga", 0.1581, 0.578, 0.7798], ["O", 0.1667, 0.4225, 0.7636], ["O", 0.045, 0.8962, 0.6174], ["N", 0.674, 0.0857, 0.7127], ["O", 0.0143, 0.2926, 0.9535], ["Ga", 0.7493, 0.3818, 0.7668], ["O", 0.5324, 0.2469, 0.7772], ["Ga", 0.6119, 0.1221, 0.7599], ["Ga", 0.1742, 0.3863, 0.5435], ["Ga", 0.1371, 0.8557, 0.8763], ["O", 0.1085, 0.476, 0.8682], ["O", 0.3512, 0.4968, 0.8879], ["Ga", 0.9097, 0.008, 0.8847], ["O", 0.7568, 0.3438, 0.7134], ["O", 0.4753, 0.7329, 0.7724], ["O", 0.4011, 0.9513, 0.7104], ["O", 0.4067, 0.8301, 0.8594], ["O", 0.3919, 0.6216, 0.6116], ["N", 0.2121, 0.7198, 0.9017], ["Ga", 0.7151, 0.1376, 0.8361], ["Ga", 0.4114, 0.8654, 0.6631], ["O", 0.9073, 0.3597, 0.8906], ["O", 0.8965, 0.8735, 0.5559], ["O", 0.4017, 0.5565, 0.4517], ["N", 0.6585, 0.8512, 0.7474], ["Ga", 0.9024, 0.4288, 0.7064], ["O", 0.7968, 0.8811, 0.4372], ["Ga", 0.6874, 0.9161, 0.4774], ["O", 0.2426, 0.5287, 0.5206], ["O", 0.9973, 0.9123, 0.4758], ["Ga", 0.8873, 0.761, 0.9237], ["O", 0.3898, 0.0587, 0.4783], ["O", 0.9779, 0.6252, 0.9153], ["O", 0.7241, 0.0309, 0.5166], ["Ga", 0.4933, 0.8856, 0.7505], ["O", 0.4849, 0.7368, 0.9377], ["O", 0.375, 0.9373, 0.6159], ["Ga", 0.418, 0.2189, 0.8141], ["Ga", 0.9339, 0.526, 0.5131], ["O", 0.9084, 0.4302, 0.7635], ["Ga", 0.3522, 0.2758, 0.6813], ["Ga", 0.014, 0.9974, 0.7342], ["Ga", 0.3963, 0.5064, 0.5016], ["O", 0.7371, 0.7278, 0.9036], ["N", 0.0418, 0.3625, 0.6838], ["Ga", 0.6969, 0.1884, 0.5008], ["N", 0.0125, 0.6785, 0.5229], ["O", 0.2449, 0.1656, 0.7037], ["O", 0.4502, 0.1153, 0.5584], ["O", 0.8613, 0.0937, 0.6006], ["O", 0.6366, 0.0293, 0.8039], ["Ga", 0.1263, 0.6265, 0.9389], ["O", 0.9932, 0.0708, 0.6826], ["N", 0.0362, 0.1608, 0.7556], ["Ga", 0.5331, 0.3074, 0.6267], ["O", 0.0226, 0.6452, 0.7975], ["O", 0.3816, 0.2452, 0.6264], ["O", 0.4228, 0.3002, 0.9388], ["Ga", 0.2908, 0.3807, 0.9221], ["O", 0.7417, 0.7784, 0.5043], ["Ga", 0.6399, 0.4029, 0.5403], ["Ga", 0.7011, 0.6436, 0.8567], ["Ga", 0.9328, 0.1664, 0.8008], ["Ga", 0.2435, 0.6598, 0.6242], ["Ga", 0.2278, 0.5854, 0.8672], ["Ga", 0.8646, 0.3529, 0.9456], ["Ga", 0.484, 0.9631, 0.5737], ["Ga", 0.6675, 0.6304, 0.5023], ["O", 0.0214, 0.3837, 0.5226], ["Ga", 0.6233, 0.6443, 0.9342], ["O", 0.5631, 0.286, 0.5071], ["O", 0.6504, 0.1814, 0.882], ["O", 0.8799, 0.4122, 0.6097], ["O", 0.3948, 0.9819, 0.7832], ["Ga", 0.8124, 0.2587, 0.598], ["O", 0.6386, 0.1197, 0.4484], ["Ga", 0.7009, 0.1333, 0.9327]]}, "definitions": "The barrier for holes is the channel's valence edge less the insulator's, and that for electrons is the insulator's conduction edge less the channel's. By our own rule, the glass's valence edge passes over one filled level for every 20 anions, which in oxides usually puts it 0.2 to 0.7 eV under the highest, and with nitrogen can put it further. Its conduction edge passes over up to as many empty levels that are spread over fewer than ten atoms.", "run_times": ["r²SCAN and HSE06 on the channel's crystal in our DFT code (8 atoms): 46 s on 16 vCPUs (Intel Xeon).", "melt, quench and vibrations of the glass with PET-MAD, 6 runs (124 atoms): 2,705 to 3,780 s each on 4 vCPUs (AMD EPYC).", "r²SCAN relaxation of the glass in our DFT code, 6 runs (124 atoms): 162 to 2,187 s each on 16 vCPUs (AMD EPYC, Intel Xeon).", "levels of the glass in our DFT code, once with HSE06 and twice with dielectric-dependent PBE0, 6 runs (124 atoms): 413 to 1,172 s each on 16 vCPUs (AMD EPYC, Intel Xeon).", "melt and quench of the insulator on the channel with PET-MAD, 10 runs (257 atoms): 794 to 1,648 s each on 16 vCPUs (AMD EPYC, Intel Xeon).", "r²SCAN relaxation of the stack in our DFT code, 10 runs (257 atoms): 194 to 905 s each on 16 vCPUs (AMD EPYC, Intel Xeon)."]}